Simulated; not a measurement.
{"formula": "In2V2O7", "space_group": "Fd-3m", "property": "phonon spectrum", "method": {"name": "harmonic phonons by finite displacements in r²SCAN+U", "program": "Our DFT code for the forces and phonopy 4.13 for the interpolation, with our own scripts for the force constants and sums", "known_error": "In our tests of r²SCAN, 11 of 136 crystals with a measured structure had an imaginary mode, and in 7 crystals whose lowest mode was at 20i to 73i cm⁻¹, VASP's lay within 9 cm⁻¹ of it."}, "notes": ["The force constants are from frozen waves at 3 distinct wavevectors, on a superlattice that is at least 13 Å across.", "The LO–TO splitting is from Born charges and ε∞ found by perturbation theory in our DFT code with PBEsol+U, on the crystal as relaxed in PBEsol+U, with a U of 2.4 eV on V, so the longitudinal modes and the highest frequency are less sure than the rest.", "The zone's boundary is listed only where a wave doubles the cell.", "The dispersion's lines are in the reciprocal axes of the conventional cell, and run from Γ up to the wave that doubles the primitive cell. A point with * is interpolated, which is least sure for the lowest branches, and can make a real mode imaginary. At ζ = 0 the longitudinal modes have their shift for that direction.", "A negative frequency is an imaginary one.", "The remaining notes are on the crystal's structure and ground state.", "r²SCAN+U can choose the wrong magnetic order, or give one to a crystal that really has none.", "A U can give moments to a compound with one d electron that really has none, as it does the metal SrVO₃, and VO₂, whose ions really pair."], "caution": "Some of these results are doubtful; see the notes after them.", "values": {"has_imaginary_modes": true, "most_imaginary_frequency_cm-1": -139, "most_imaginary_at": "X", "highest_frequency_cm-1": 804, "optical_frequencies_at_gamma_cm-1": [-88, -88, -88, 43, 43, 43, 68, 68, 95, 95, 95, 117, 117, 117, 138, 138, 138, 148, 148, 148, 214, 214, 235, 235, 235, 248, 257, 257, 265, 265, 265, 277, 277, 277, 341, 372, 372, 372, 384, 384, 384, 420, 465, 465, 465, 491, 491, 491, 492, 492, 492, 532, 532, 532, 570, 570, 570, 640, 640, 640, 780, 780, 780], "frequencies_at_zone_boundary_cm-1": {"X": [-139, -139, 42, 42, 54, 54, 55, 55, 64, 64, 100, 100, 104, 104, 120, 120, 123, 123, 155, 155, 186, 186, 196, 196, 219, 219, 238, 238, 248, 248, 254, 254, 270, 270, 328, 328, 329, 329, 359, 359, 365, 365, 389, 389, 425, 425, 439, 439, 473, 473, 515, 515, 518, 518, 550, 550, 569, 569, 572, 572, 621, 621, 736, 736, 801, 801], "L": [-87, -87, 9, 49, 49, 50, 60, 60, 86, 86, 89, 89, 106, 116, 116, 128, 128, 146, 159, 174, 180, 192, 192, 209, 209, 233, 233, 244, 263, 263, 269, 281, 281, 281, 284, 326, 326, 336, 336, 342, 384, 392, 392, 399, 413, 413, 448, 448, 462, 479, 490, 511, 511, 534, 554, 554, 565, 565, 572, 605, 605, 637, 679, 790, 790, 792]}, "dispersion_cm-1": {"(ζ, 0, 0)": {"ζ = 0": [-88, -88, 0, 0, 0, 43, 43, 43, 68, 68, 92, 95, 95, 117, 117, 117, 131, 138, 138, 148, 148, 148, 177, 214, 214, 235, 235, 235, 248, 257, 257, 265, 265, 277, 277, 277, 316, 341, 372, 372, 384, 384, 384, 420, 465, 465, 465, 490, 491, 491, 492, 492, 492, 532, 532, 532, 541, 570, 570, 640, 640, 640, 664, 780, 780, 780], "ζ = 1/2*": [-93, -93, 26, 26, 46, 53, 53, 62, 68, 83, 83, 86, 99, 101, 101, 134, 134, 146, 150, 160, 172, 177, 177, 188, 211, 222, 222, 230, 231, 260, 260, 281, 287, 287, 299, 323, 325, 331, 338, 338, 379, 379, 394, 430, 444, 445, 445, 447, 449, 503, 505, 505, 515, 526, 526, 551, 559, 571, 571, 610, 630, 630, 693, 768, 792, 792], "ζ = 1": [-139, -139, 42, 42, 54, 54, 55, 55, 64, 64, 100, 100, 104, 104, 120, 120, 123, 123, 155, 155, 186, 186, 196, 196, 219, 219, 238, 238, 248, 248, 254, 254, 270, 270, 328, 328, 329, 329, 359, 359, 365, 365, 389, 389, 425, 425, 439, 439, 473, 473, 515, 515, 518, 518, 550, 550, 569, 569, 572, 572, 621, 621, 736, 736, 801, 801]}, "(ζ, ζ, 0)": {"ζ = 0": [-88, -88, 0, 0, 0, 43, 43, 43, 68, 68, 92, 95, 95, 117, 117, 117, 131, 138, 138, 148, 148, 148, 177, 214, 214, 235, 235, 235, 248, 257, 257, 265, 265, 277, 277, 277, 316, 341, 372, 372, 384, 384, 384, 420, 465, 465, 465, 490, 491, 491, 492, 492, 492, 532, 532, 532, 541, 570, 570, 640, 640, 640, 664, 780, 780, 780], "ζ = 1/2*": [-112, -71, -5, 51, 51, 53, 55, 59, 71, 73, 90, 98, 101, 109, 114, 139, 141, 143, 151, 162, 173, 182, 198, 206, 209, 222, 233, 246, 249, 254, 259, 272, 279, 296, 313, 316, 316, 325, 350, 361, 362, 383, 383, 404, 422, 427, 444, 447, 465, 485, 493, 510, 514, 527, 550, 553, 564, 568, 578, 592, 613, 627, 698, 771, 790, 801], "ζ = 1": [-139, -139, 42, 42, 54, 54, 55, 55, 64, 64, 100, 100, 104, 104, 120, 120, 123, 123, 155, 155, 186, 186, 196, 196, 219, 219, 238, 238, 248, 248, 254, 254, 270, 270, 328, 328, 329, 329, 359, 359, 365, 365, 389, 389, 425, 425, 439, 439, 473, 473, 515, 515, 518, 518, 550, 550, 569, 569, 572, 572, 621, 621, 736, 736, 801, 801]}, "(ζ, ζ, ζ)": {"ζ = 0": [-88, -88, 0, 0, 0, 43, 43, 43, 68, 68, 92, 95, 95, 117, 117, 117, 131, 138, 138, 148, 148, 148, 177, 214, 214, 235, 235, 235, 248, 257, 257, 265, 265, 277, 277, 277, 316, 341, 372, 372, 384, 384, 384, 420, 465, 465, 465, 490, 491, 491, 492, 492, 492, 532, 532, 532, 541, 570, 570, 640, 640, 640, 664, 780, 780, 780], "ζ = 1/4*": [-76, -76, 46, 51, 51, 55, 55, 70, 70, 82, 82, 98, 98, 116, 116, 117, 122, 122, 147, 154, 168, 168, 193, 198, 198, 219, 234, 234, 264, 265, 265, 268, 268, 280, 312, 312, 314, 324, 353, 353, 384, 384, 389, 421, 442, 442, 451, 468, 468, 472, 505, 505, 511, 526, 542, 542, 560, 569, 569, 623, 623, 639, 671, 785, 785, 785], "ζ = 1/2": [-87, -87, 9, 49, 49, 50, 60, 60, 86, 86, 89, 89, 106, 116, 116, 128, 128, 146, 159, 174, 180, 192, 192, 209, 209, 233, 233, 244, 263, 263, 269, 281, 281, 281, 284, 326, 326, 336, 336, 342, 384, 392, 392, 399, 413, 413, 448, 448, 462, 479, 490, 511, 511, 534, 554, 554, 565, 565, 572, 605, 605, 637, 679, 790, 790, 792]}}, "density_of_states": {"bin_width_cm-1": 50, "percent_of_modes": [3, 12, 9, 8, 9, 8, 8, 6, 7, 4, 7, 7, 3, 1, 1, 4, 1], "percent_imaginary": 3.4}, "mean_frequency_cm-1": null, "zero_point_energy_meV_per_atom": null, "vibrational_entropy_J_per_K_mol_atoms": null, "isochoric_heat_capacity_J_per_K_mol_atoms": null}, "structure": {"origin_choice": 2, "cell": {"a": 9.844}, "sites": [["In", "16c", 0, 0, 0], ["V", "16d", 0.5, 0.5, 0.5], ["O", "8a", 0.125, 0.125, 0.125], ["O", "48f", 0.4177, 0.125, 0.125]], "relaxed_in": "r²SCAN+U (U = 1 eV on V)", "starting_structure": "a calculated one from the Alexandria database"}, "ground_state": {"method": "r²SCAN+U", "program": "our DFT code", "energy_above_hull_meV_per_atom": 69, "magnetic_order": "ferromagnetic"}, "notes_on_the_results": {"notes": ["There are imaginary modes at 3 of the 3 wavevectors that were calculated. The lowest calculated mode is 139i cm⁻¹ at X. It has 99% of its kinetic energy on O. O moves furthest. So the crystal would distort at 0 K, unless zero-point motion prevents it. Heat can make such a structure stable, which harmonic phonons can't show.", "The optical frequencies at Γ are without the shift of the longitudinal modes, which takes none above the highest.", "The sums over the modes don't count as values, since they need every mode to be real. With every imaginary mode, which is 3.4% of all, taken as a real one of the same size, the sums over the zone give a mean frequency of 320 cm⁻¹, a zero-point energy of 59.4 meV per atom, and at 298 K an entropy of 24.0 and a heat capacity of 19.8 J/(K·mol of atoms). The lowest gap in the spectrum runs from 640 to 664 cm⁻¹.", "The forces are those of its calculated ferromagnetic order at 0 K."]}, "run_times": {"this_property": ["Our DFT code, r²SCAN+U single point (22 atoms, 6×6×6 k-mesh, spin-polarised): 21 s on 4 vCPUs (AMD EPYC).", "Our DFT code, r²SCAN+U single point, 19 runs (spin-polarised): from 64 s (22 atoms, 6×6×6 k-mesh) to 3.1 min (44 atoms, 108 k-points) on 16 vCPUs (AMD EPYC), summing to 41 min.", "Our DFT code, PBEsol+U single point, 13 runs (22 atoms, spin-polarised): from 5 s (3×3×3 k-mesh, light settings) to 28 s (4×4×4 k-mesh) on 4 vCPUs (AMD EPYC), summing to 2.8 min.", "Our DFT code, PBEsol+U search for the lowest filling of the orbitals, 2 runs (22 atoms, 16 k-points, spin-polarised, light settings): 4 to 45 s each on 4 vCPUs (AMD EPYC).", "Our DFT code, PBEsol+U relaxation (22 atoms, 5×5×5 k-mesh, spin-polarised, 4 steps): 10 s on 16 vCPUs (AMD EPYC).", "Our DFT code, PBEsol+U single point with band energies (22 atoms, 6×6×6 k-mesh, bands at 29 k-points, spin-polarised): 11 s on 16 vCPUs (AMD EPYC).", "Our DFT code, PBEsol+U single point with band energies (22 atoms, 6×6×6 k-mesh, bands at 18 k-points, spin-polarised): 24 s on 4 vCPUs (AMD EPYC).", "Our DFT code, PBEsol+U DFPT permittivity and Born charges with their ground state (22 atoms, 5×5×5 k-mesh, further k-points of its own for the field's response, spin-polarised): 55 s on 16 vCPUs (AMD EPYC).", "phonopy, phonon spectrum and thermal properties from given force constants (22 atoms): 6 s on 4 vCPUs (AMD EPYC).", "phonopy, phonon density of states from given force constants (22 atoms): 4 s on 4 vCPUs (AMD EPYC).", "phonopy, phonon dispersion from given force constants (22 atoms): 2 s on 4 vCPUs (AMD EPYC).", "Together these used 12 vCPU-hours."]}}